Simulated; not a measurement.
{"material": "amorphous Zr₀.₉Al₀.₁O₁.₉₅ on Si", "family": "amorphous insulators on silicon, germanium and other cubic channels", "design": {"channel": "Si", "host": "Zr", "guest": "Al", "share": 0.1, "nitrogen": 0}, "what": "one periodic stack of amorphous Zr₀.₉Al₀.₁O₁.₉₅ and Si(001), with two interfaces", "formula": "Al4Zr34O90Si88", "method": "A stack is periodic, with two abrupt interfaces on Si(001), and has no native oxide, interlayer, hydrogen or fixed charge. The insulator has just enough extra anions to take the electrons of the faces' cut bonds. The insulator was melted and quenched between the faces by the learned potential PET-MAD, with every mass set to 25 u, under restraints that keep the channel whole, its back bonds free of anions, the anions apart and the film unpolarised. Then r²SCAN relaxed it for up to about eight steps at one k-point, with the channel's inner planes held, and lined up the two sides by the potentials at their atoms. The insulator's edges are medians over 6 cells of the glass alone, which PET-MAD quenched and r²SCAN relaxed. They are from PBE0 with 1/ε∞ of exact exchange, in one snapshot of PET-MAD's zero-point and 300 K vibrations. The channel's edges are HSE06's at r²SCAN's lattice, with the valence edge raised as spin–orbit coupling raises r²SCAN's. The code is our DFT code, but for the channel's lattice and spin–orbit shift and the glass's ε∞, which are VASP's.", "check_against_measurements": {"summary": "This method failed its check, against internal photoemission from one group on 12 channels and photoemission from seven groups on silicon. Between channels, a change in the insulator's conduction edge over the channel's valence edge was 0.68 eV off (root mean square), where 0.5 was allowed and predicting no change gives 0.70. A change of insulator was 0.69 eV off for electrons, against 0.64, and 0.87 for holes, against 0.92. Without silica, both were about twice as far off as predicting no change. Against internal photoemission, the conduction edges of insulators other than silica lay 0.5 eV too low on silicon, on average, and 0.5 eV too high on germanium. Barriers for holes were 0.7 eV too high on average, and Al₂O₃'s and HfO₂'s on silicon 0.9 to 2.3 eV too high. Nine of the alloy channels weren't compared, SiGe among them. The channel's gap, which the barrier for electrons subtracts, is unchecked, as are the density, the permittivity and the bonds.", "properties": {}}, "caveats": ["The potential feels no long-range field, and it sets where the ions near the interface end up, and so the interface's dipole. Melting eight pairs again in r²SCAN moved their mean barriers by up to 0.7 eV, and the standard errors leave that out.", "A stack has a gap if r²SCAN gives it over 0.3 eV at its one k-point. The others are averaged in, and the mean is unsound if they are the majority.", "By our own rule, a cell is partly crystallised if its cations' strongest Bragg peak is over half a perfect crystal's. Glassy ones have 0.15 to 0.4 of it, and some lie between.", "The hybrid's gaps of these glasses can miss those of real films by about 2 eV either way. Silica's is 9.9 eV against a measured 8.9 (Afanas'ev and Stesmans, 2000)."], "why_null": "On silicon, melts by this potential put the conduction edges of Al₂O₃, AlN and ZrO₂ 0.9 to 1.7 eV below those from internal photoemission, so such melts' barriers are left null where the cations are mostly Al or mostly Zr.", "against_photoemission": "This very pair wasn't compared. In the check's ZrO₂ on Si, the insulator's conduction edge over the channel's valence edge is 0.57 eV below the median of 3 series of measurements (whose values span 1.0 eV), and the barrier for holes is 0.30 eV above the median of 3 series of measurements (whose values span 0.6 eV). This design may miss by another amount.", "this_stack": {"electron_barrier_ev": null, "hole_barrier_ev": null, "r2scan_gap_at_one_k_point_ev": 1.096}, "mean_of_all_stacks": {"electron_barrier_ev": null, "hole_barrier_ev": null, "percent_with_a_gap": 100.0}, "partly_crystallised": false, "strongest_bragg_peak_of_the_cations": 0.477, "mean_atom_of_the_channel_faces": {"bonds_to_insulator_anions": 2.062, "bonds_to_insulator_cations": 0.0, "bonds_along_the_face": 0.0, "share_with_under_four_bonds": 0.0}, "largest_force_left_ev_angstrom": 0.056, "quench_ps": 13.8, "structure_from_learned_potential": {"lattice_angstrom": [[10.88, 0.0, 0.0], [0.0, 10.88, 0.0], [0.0, 0.0, 30.723]], "sites_fractional": [["Si", 0.0108, 0.0216, 0.4458], ["Si", 0.2194, 0.2274, 0.448], ["Si", 0.967, 0.4739, 0.4436], ["Si", 0.2659, 0.7696, 0.4423], ["Si", 0.4706, 0.9727, 0.4376], ["Si", 0.7579, 0.2707, 0.4455], ["Si", 0.5042, 0.5234, 0.4449], ["Si", 0.7157, 0.7313, 0.4485], ["Si", 0.1178, 0.3712, 0.4011], ["Si", 0.3634, 0.1253, 0.3997], ["Si", 0.1175, 0.877, 0.4008], ["Si", 0.3691, 0.6262, 0.3978], ["Si", 0.6175, 0.3789, 0.4012], ["Si", 0.8677, 0.1265, 0.401], ["Si", 0.6195, 0.8672, 0.3979], ["Si", 0.8624, 0.6241, 0.4023], ["Si", 0.9961, 0.247, 0.355], ["Si", 0.2445, 0.9978, 0.3544], ["Si", 0.9943, 0.7474, 0.3569], ["Si", 0.2451, 0.4953, 0.3556], ["Si", 0.4956, 0.2494, 0.3563], ["Si", 0.748, 0.9975, 0.3558], ["Si", 0.4971, 0.7457, 0.3529], ["Si", 0.7451, 0.4993, 0.3551], ["Si", 0.125, 0.125, 0.3098], ["Si", 0.375, 0.375, 0.3098], ["Si", 0.125, 0.625, 0.3098], ["Si", 0.375, 0.875, 0.3098], ["Si", 0.625, 0.125, 0.3098], ["Si", 0.875, 0.375, 0.3098], ["Si", 0.625, 0.625, 0.3098], ["Si", 0.875, 0.875, 0.3098], ["Si", 0.0, 0.0, 0.2656], ["Si", 0.25, 0.25, 0.2656], ["Si", 0.0, 0.5, 0.2656], ["Si", 0.25, 0.75, 0.2656], ["Si", 0.5, 0.0, 0.2656], ["Si", 0.75, 0.25, 0.2656], ["Si", 0.5, 0.5, 0.2656], ["Si", 0.75, 0.75, 0.2656], ["Si", 0.125, 0.375, 0.2213], ["Si", 0.375, 0.125, 0.2213], ["Si", 0.125, 0.875, 0.2213], ["Si", 0.375, 0.625, 0.2213], ["Si", 0.625, 0.375, 0.2213], ["Si", 0.875, 0.125, 0.2213], ["Si", 0.625, 0.875, 0.2213], ["Si", 0.875, 0.625, 0.2213], ["Si", 0.0, 0.25, 0.1771], ["Si", 0.25, 0.0, 0.1771], ["Si", 0.0, 0.75, 0.1771], ["Si", 0.25, 0.5, 0.1771], ["Si", 0.5, 0.25, 0.1771], ["Si", 0.75, 0.0, 0.1771], ["Si", 0.5, 0.75, 0.1771], ["Si", 0.75, 0.5, 0.1771], ["Si", 0.125, 0.125, 0.1328], ["Si", 0.375, 0.375, 0.1328], ["Si", 0.125, 0.625, 0.1328], ["Si", 0.375, 0.875, 0.1328], ["Si", 0.625, 0.125, 0.1328], ["Si", 0.875, 0.375, 0.1328], ["Si", 0.625, 0.625, 0.1328], ["Si", 0.875, 0.875, 0.1328], ["Si", 0.9985, 0.0001, 0.0869], ["Si", 0.2537, 0.2492, 0.0882], ["Si", 0.0011, 0.4973, 0.0897], ["Si", 0.2544, 0.747, 0.0888], ["Si", 0.4982, 0.0038, 0.0893], ["Si", 0.7543, 0.2495, 0.0868], ["Si", 0.5057, 0.496, 0.0862], ["Si", 0.7526, 0.7493, 0.0886], ["Si", 0.1287, 0.377, 0.0456], ["Si", 0.3791, 0.1282, 0.0424], ["Si", 0.131, 0.8745, 0.0457], ["Si", 0.379, 0.6221, 0.0429], ["Si", 0.6374, 0.3757, 0.0403], ["Si", 0.8778, 0.1271, 0.0397], ["Si", 0.6298, 0.8823, 0.0474], ["Si", 0.8829, 0.6251, 0.0461], ["Si", 0.0362, 0.232, 0.9997], ["Si", 0.2518, 0.9979, 0.9999], ["Si", 0.0309, 0.7266, 0.0034], ["Si", 0.2316, 0.5159, 0.9999], ["Si", 0.5265, 0.231, 0.9974], ["Si", 0.7281, 0.018, 0.9982], ["Si", 0.4814, 0.7828, 0.0066], ["Si", 0.7667, 0.5096, 0.9972], ["O", 0.9697, 0.7653, 0.7878], ["Zr", 0.5854, 0.6894, 0.7567], ["O", 0.2286, 0.5006, 0.6704], ["O", 0.5263, 0.3017, 0.7371], ["O", 0.6503, 0.3884, 0.796], ["O", 0.9825, 0.4977, 0.7906], ["O", 0.4788, 0.5914, 0.8106], ["Zr", 0.9133, 0.6504, 0.8399], ["Zr", 0.9404, 0.3906, 0.9058], ["O", 0.2766, 0.4448, 0.9568], ["Zr", 0.9216, 0.1972, 0.6942], ["O", 0.6766, 0.6078, 0.9735], ["Zr", 0.6179, 0.6484, 0.9139], ["O", 0.442, 0.49, 0.4922], ["Zr", 0.4297, 0.4148, 0.7839], ["O", 0.1492, 0.879, 0.747], ["O", 0.786, 0.7219, 0.8872], ["O", 0.3166, 0.037, 0.7228], ["Zr", 0.1202, 0.4546, 0.719], ["Zr", 0.2807, 0.603, 0.6201], ["Zr", 0.1286, 0.4151, 0.8215], ["O", 0.2787, 0.8213, 0.8743], ["O", 0.8476, 0.9243, 0.5763], ["Zr", 0.6818, 0.3402, 0.8602], ["O", 0.3317, 0.973, 0.642], ["Zr", 0.7376, 0.9487, 0.694], ["O", 0.3834, 0.7431, 0.6468], ["O", 0.6723, 0.5036, 0.5638], ["O", 0.5994, 0.4625, 0.9024], ["O", 0.9056, 0.8638, 0.6795], ["O", 0.4816, 0.306, 0.8534], ["O", 0.6074, 0.6284, 0.4666], ["Al", 0.5758, 0.4266, 0.7015], ["O", 0.8251, 0.0744, 0.736], ["O", 0.4768, 0.2867, 0.9521], ["O", 0.4783, 0.0225, 0.8895], ["Zr", 0.0043, 0.8092, 0.6113], ["O", 0.9998, 0.3677, 0.678], ["Zr", 0.4055, 0.4128, 0.9108], ["O", 0.8062, 0.3644, 0.629], ["O", 0.1662, 0.7218, 0.5899], ["O", 0.9816, 0.585, 0.7137], ["O", 0.0317, 0.2842, 0.8536], ["O", 0.1336, 0.7642, 0.6721], ["O", 0.7965, 0.9762, 0.861], ["O", 0.592, 0.0453, 0.7253], ["O", 0.6476, 0.9461, 0.6334], ["O", 0.1349, 0.1174, 0.9904], ["Zr", 0.3471, 0.6528, 0.8499], ["Zr", 0.8044, 0.4686, 0.77], ["Zr", 0.5371, 0.5933, 0.5389], ["O", 0.3715, 0.8702, 0.4552], ["O", 0.8037, 0.3053, 0.7318], ["O", 0.4716, 0.0207, 0.5669], ["Zr", 0.4535, 0.9759, 0.7628], ["O", 0.4915, 0.2925, 0.5548], ["Al", 0.1405, 0.1237, 0.9281], ["O", 0.7215, 0.5148, 0.7082], ["O", 0.8317, 0.0956, 0.6511], ["O", 0.2424, 0.2352, 0.5955], ["O", 0.2995, 0.0016, 0.8086], ["O", 0.9756, 0.7899, 0.9604], ["O", 0.8142, 0.4709, 0.8551], ["O", 0.7602, 0.7899, 0.494], ["O", 0.2028, 0.6849, 0.8104], ["Zr", 0.3933, 0.8813, 0.9199], ["O", 0.1166, 0.1223, 0.4601], ["O", 0.0385, 0.5264, 0.8716], ["Zr", 0.8693, 0.5058, 0.6616], ["O", 0.8576, 0.4511, 0.9602], ["O", 0.2487, 0.9961, 0.9438], ["O", 0.5543, 0.3826, 0.6488], ["O", 0.6946, 0.1602, 0.5775], ["Al", 0.8754, 0.8647, 0.523], ["O", 0.8664, 0.3696, 0.4579], ["Zr", 0.3733, 0.1484, 0.8488], ["O", 0.099, 0.1256, 0.6934], ["Zr", 0.6171, 0.941, 0.85], ["O", 0.2693, 0.2817, 0.4942], ["O", 0.0519, 0.0496, 0.8065], ["O", 0.546, 0.0875, 0.8099], ["O", 0.7486, 0.6346, 0.7901], ["O", 0.0106, 0.0433, 0.9029], ["O", 0.0131, 0.7982, 0.866], ["Zr", 0.311, 0.3546, 0.5519], ["O", 0.2523, 0.1944, 0.8929], ["O", 0.6761, 0.7879, 0.7137], ["O", 0.6917, 0.2269, 0.4895], ["O", 0.7717, 0.1961, 0.8171], ["O", 0.9503, 0.9651, 0.4888], ["O", 0.2921, 0.4651, 0.8544], ["Zr", 0.9229, 0.1263, 0.8484], ["O", 0.1868, 0.4928, 0.5654], ["Zr", 0.5654, 0.1402, 0.5287], ["Zr", 0.0063, 0.7731, 0.7223], ["O", 0.5133, 0.7572, 0.5637], ["O", 0.0882, 0.2894, 0.7578], ["O", 0.4109, 0.5193, 0.5816], ["O", 0.5804, 0.8526, 0.795], ["O", 0.3691, 0.8807, 0.9921], ["O", 0.1299, 0.6217, 0.9871], ["O", 0.2229, 0.7094, 0.4883], ["O", 0.4198, 0.6021, 0.9095], ["Zr", 0.1784, 0.1197, 0.7614], ["O", 0.5352, 0.0305, 0.4794], ["O", 0.491, 0.5341, 0.7322], ["O", 0.2527, 0.4654, 0.7675], ["O", 0.623, 0.1196, 0.9854], ["O", 0.8163, 0.2523, 0.8951], ["O", 0.9775, 0.7553, 0.5452], ["Zr", 0.1367, 0.8515, 0.8177], ["O", 0.0202, 0.5296, 0.4884], ["O", 0.3038, 0.2413, 0.7951], ["O", 0.0402, 0.2667, 0.9464], ["O", 0.4171, 0.8053, 0.7374], ["O", 0.0827, 0.9834, 0.6112], ["O", 0.9165, 0.6467, 0.6271], ["Al", 0.7631, 0.0357, 0.6036], ["Zr", 0.6754, 0.1892, 0.7606], ["Zr", 0.6481, 0.3483, 0.5969], ["O", 0.5309, 0.7911, 0.8757], ["Zr", 0.2868, 0.8524, 0.6925], ["O", 0.5268, 0.7764, 0.9552], ["Zr", 0.1967, 0.0976, 0.6344], ["Zr", 0.4826, 0.8871, 0.6069], ["O", 0.7731, 0.9524, 0.9539], ["Zr", 0.1108, 0.633, 0.53], ["Zr", 0.8985, 0.8798, 0.9123]]}, "structure_after_r2scan": {"lattice_angstrom": [[10.88, 0.0, 0.0], [0.0, 10.88, 0.0], [0.0, 0.0, 30.723]], "sites_fractional": [["Si", 0.0111, 0.0247, 0.4433], ["Si", 0.2191, 0.2284, 0.445], ["Si", 0.9664, 0.4747, 0.4422], ["Si", 0.2657, 0.7711, 0.441], ["Si", 0.4707, 0.9734, 0.4369], ["Si", 0.7592, 0.2717, 0.4441], ["Si", 0.5023, 0.5245, 0.4436], ["Si", 0.7139, 0.7317, 0.4461], ["Si", 0.1174, 0.3733, 0.4002], ["Si", 0.3647, 0.1264, 0.3992], ["Si", 0.1167, 0.8774, 0.4003], ["Si", 0.3676, 0.6269, 0.3971], ["Si", 0.6164, 0.3791, 0.4012], ["Si", 0.8674, 0.1284, 0.3998], ["Si", 0.6191, 0.8696, 0.3971], ["Si", 0.862, 0.6248, 0.4017], ["Si", 0.9965, 0.2479, 0.3542], ["Si", 0.2452, 0.9977, 0.3541], ["Si", 0.9945, 0.7474, 0.3562], ["Si", 0.2451, 0.4956, 0.3548], ["Si", 0.4963, 0.2495, 0.3557], ["Si", 0.7486, 0.9981, 0.3549], ["Si", 0.4972, 0.7462, 0.3525], ["Si", 0.7446, 0.4991, 0.3547], ["Si", 0.125, 0.125, 0.3098], ["Si", 0.375, 0.375, 0.3098], ["Si", 0.125, 0.625, 0.3098], ["Si", 0.375, 0.875, 0.3098], ["Si", 0.625, 0.125, 0.3098], ["Si", 0.875, 0.375, 0.3098], ["Si", 0.625, 0.625, 0.3098], ["Si", 0.875, 0.875, 0.3098], ["Si", 0.0, 0.0, 0.2656], ["Si", 0.25, 0.25, 0.2656], ["Si", 0.0, 0.5, 0.2656], ["Si", 0.25, 0.75, 0.2656], ["Si", 0.5, 0.0, 0.2656], ["Si", 0.75, 0.25, 0.2656], ["Si", 0.5, 0.5, 0.2656], ["Si", 0.75, 0.75, 0.2656], ["Si", 0.125, 0.375, 0.2213], ["Si", 0.375, 0.125, 0.2213], ["Si", 0.125, 0.875, 0.2213], ["Si", 0.375, 0.625, 0.2213], ["Si", 0.625, 0.375, 0.2213], ["Si", 0.875, 0.125, 0.2213], ["Si", 0.625, 0.875, 0.2213], ["Si", 0.875, 0.625, 0.2213], ["Si", 0.0, 0.25, 0.1771], ["Si", 0.25, 0.0, 0.1771], ["Si", 0.0, 0.75, 0.1771], ["Si", 0.25, 0.5, 0.1771], ["Si", 0.5, 0.25, 0.1771], ["Si", 0.75, 0.0, 0.1771], ["Si", 0.5, 0.75, 0.1771], ["Si", 0.75, 0.5, 0.1771], ["Si", 0.125, 0.125, 0.1328], ["Si", 0.375, 0.375, 0.1328], ["Si", 0.125, 0.625, 0.1328], ["Si", 0.375, 0.875, 0.1328], ["Si", 0.625, 0.125, 0.1328], ["Si", 0.875, 0.375, 0.1328], ["Si", 0.625, 0.625, 0.1328], ["Si", 0.875, 0.875, 0.1328], ["Si", 0.0002, 0.9987, 0.0868], ["Si", 0.2551, 0.2483, 0.088], ["Si", 0.0024, 0.4966, 0.0895], ["Si", 0.2559, 0.7459, 0.0885], ["Si", 0.5002, 0.0024, 0.089], ["Si", 0.7553, 0.2485, 0.0867], ["Si", 0.507, 0.495, 0.0861], ["Si", 0.7541, 0.7483, 0.0887], ["Si", 0.1315, 0.3772, 0.0449], ["Si", 0.3824, 0.1285, 0.042], ["Si", 0.1336, 0.8742, 0.0451], ["Si", 0.3813, 0.6208, 0.042], ["Si", 0.6392, 0.3748, 0.0398], ["Si", 0.8795, 0.1259, 0.0394], ["Si", 0.6334, 0.8817, 0.0467], ["Si", 0.8852, 0.6257, 0.0457], ["Si", 0.0397, 0.2301, 0.0001], ["Si", 0.2564, 0.998, 0.0002], ["Si", 0.0344, 0.7252, 0.0033], ["Si", 0.2339, 0.5154, 0.9986], ["Si", 0.53, 0.2304, 0.9969], ["Si", 0.73, 0.0185, 0.9976], ["Si", 0.4854, 0.7816, 0.0064], ["Si", 0.7728, 0.5059, 0.9975], ["O", 0.9934, 0.75, 0.7874], ["Zr", 0.6001, 0.6907, 0.7564], ["O", 0.2322, 0.4856, 0.6676], ["O", 0.5338, 0.307, 0.74], ["O", 0.6814, 0.3923, 0.7939], ["O", 0.9957, 0.48, 0.7889], ["O", 0.4959, 0.5926, 0.8103], ["Zr", 0.9205, 0.6463, 0.8406], ["Zr", 0.9504, 0.3921, 0.9064], ["O", 0.2773, 0.4461, 0.9544], ["Zr", 0.945, 0.1936, 0.6947], ["O", 0.6829, 0.6013, 0.9715], ["Zr", 0.6224, 0.645, 0.9135], ["O", 0.4395, 0.4928, 0.4913], ["Zr", 0.4343, 0.4251, 0.7848], ["O", 0.1513, 0.894, 0.7449], ["O", 0.7877, 0.7276, 0.8855], ["O", 0.3333, 0.0365, 0.724], ["Zr", 0.1226, 0.4448, 0.7159], ["Zr", 0.2775, 0.6032, 0.6205], ["Zr", 0.1424, 0.4046, 0.8215], ["O", 0.2777, 0.82, 0.8761], ["O", 0.8461, 0.9286, 0.5735], ["Zr", 0.6947, 0.3462, 0.8583], ["O", 0.3382, 0.9724, 0.6425], ["Zr", 0.7554, 0.9518, 0.6937], ["O", 0.3866, 0.7437, 0.6441], ["O", 0.667, 0.5056, 0.5612], ["O", 0.6003, 0.4607, 0.8995], ["O", 0.9231, 0.8603, 0.6775], ["O", 0.4902, 0.3067, 0.8475], ["O", 0.6054, 0.6297, 0.4645], ["Al", 0.5787, 0.4274, 0.7015], ["O", 0.844, 0.0746, 0.7353], ["O", 0.4804, 0.2878, 0.9513], ["O", 0.4823, 0.0195, 0.889], ["Zr", 0.9945, 0.8138, 0.6062], ["O", 0.0015, 0.3648, 0.6721], ["Zr", 0.4079, 0.4102, 0.91], ["O", 0.8069, 0.373, 0.6207], ["O", 0.1565, 0.7198, 0.5917], ["O", 0.9743, 0.5731, 0.7139], ["O", 0.0407, 0.2804, 0.8538], ["O", 0.1605, 0.7295, 0.6819], ["O", 0.8024, 0.978, 0.8608], ["O", 0.6094, 0.0489, 0.7256], ["O", 0.6586, 0.9491, 0.6344], ["O", 0.1392, 0.1163, 0.99], ["Zr", 0.3643, 0.6626, 0.8498], ["Zr", 0.8254, 0.4751, 0.7618], ["Zr", 0.5357, 0.6003, 0.5375], ["O", 0.3708, 0.8715, 0.4541], ["O", 0.8131, 0.3054, 0.7273], ["O", 0.476, 0.024, 0.5686], ["Zr", 0.4705, 0.9767, 0.7624], ["O", 0.493, 0.2944, 0.5518], ["Al", 0.1483, 0.1264, 0.9284], ["O", 0.7247, 0.5156, 0.7038], ["O", 0.8474, 0.096, 0.65], ["O", 0.2495, 0.2358, 0.5895], ["O", 0.314, 0.9992, 0.8082], ["O", 0.979, 0.7881, 0.9597], ["O", 0.8229, 0.4813, 0.8622], ["O", 0.7584, 0.7916, 0.4915], ["O", 0.2397, 0.7045, 0.8038], ["Zr", 0.3958, 0.8813, 0.9208], ["O", 0.1171, 0.124, 0.4584], ["O", 0.0538, 0.5233, 0.8693], ["Zr", 0.8715, 0.5033, 0.6565], ["O", 0.8674, 0.4474, 0.9612], ["O", 0.2556, 0.9988, 0.9438], ["O", 0.5561, 0.3798, 0.6492], ["O", 0.6948, 0.1628, 0.5774], ["Al", 0.8724, 0.8691, 0.5196], ["O", 0.8668, 0.3706, 0.4575], ["Zr", 0.3804, 0.1491, 0.8478], ["O", 0.1179, 0.1149, 0.6858], ["Zr", 0.6232, 0.9389, 0.8512], ["O", 0.2716, 0.2844, 0.4908], ["O", 0.0618, 0.0437, 0.8076], ["O", 0.5557, 0.0842, 0.8108], ["O", 0.7655, 0.6327, 0.7884], ["O", 0.0196, 0.0423, 0.9027], ["O", 0.0186, 0.7944, 0.8655], ["Zr", 0.3144, 0.3602, 0.5476], ["O", 0.2649, 0.1998, 0.8941], ["O", 0.6977, 0.7915, 0.7158], ["O", 0.6944, 0.2234, 0.4881], ["O", 0.7833, 0.1936, 0.816], ["O", 0.9477, 0.9703, 0.4864], ["O", 0.3077, 0.4704, 0.8485], ["Zr", 0.9312, 0.1241, 0.8489], ["O", 0.1897, 0.4968, 0.5637], ["Zr", 0.5683, 0.14, 0.5272], ["Zr", 0.0201, 0.7664, 0.7216], ["O", 0.526, 0.7644, 0.5636], ["O", 0.0857, 0.269, 0.7473], ["O", 0.4113, 0.5269, 0.5806], ["O", 0.5902, 0.8493, 0.7957], ["O", 0.3725, 0.879, 0.9913], ["O", 0.132, 0.6207, 0.9854], ["O", 0.224, 0.7113, 0.4877], ["O", 0.4241, 0.5995, 0.9095], ["Zr", 0.1856, 0.1055, 0.7597], ["O", 0.5358, 0.0255, 0.4799], ["O", 0.4984, 0.5388, 0.7321], ["O", 0.2561, 0.455, 0.7642], ["O", 0.6245, 0.1185, 0.983], ["O", 0.8257, 0.2553, 0.8935], ["O", 0.9755, 0.7599, 0.5415], ["Zr", 0.1451, 0.8514, 0.8186], ["O", 0.022, 0.5318, 0.4869], ["O", 0.2818, 0.2392, 0.7994], ["O", 0.0459, 0.2651, 0.9463], ["O", 0.4376, 0.8081, 0.7334], ["O", 0.0921, 0.974, 0.6058], ["O", 0.9191, 0.6481, 0.6248], ["Al", 0.7687, 0.0423, 0.6035], ["Zr", 0.6912, 0.1954, 0.7601], ["Zr", 0.6429, 0.3511, 0.595], ["O", 0.5267, 0.7868, 0.874], ["Zr", 0.2984, 0.8513, 0.6933], ["O", 0.5317, 0.7748, 0.9546], ["Zr", 0.2061, 0.0934, 0.627], ["Zr", 0.4921, 0.8893, 0.6076], ["O", 0.7769, 0.9533, 0.953], ["Zr", 0.1103, 0.6345, 0.5285], ["Zr", 0.9032, 0.8795, 0.9125]]}, "definitions": "The barrier for holes is the channel's valence edge less the insulator's, and that for electrons is the insulator's conduction edge less the channel's. By our own rule, the glass's valence edge passes over one filled level for every 20 anions, which in oxides usually puts it 0.2 to 0.7 eV under the highest, and with nitrogen can put it further. Its conduction edge passes over up to as many empty levels that are spread over fewer than ten atoms.", "run_times": ["r²SCAN and HSE06 on the channel's crystal in our DFT code (8 atoms): 26 s on 16 vCPUs (Intel Xeon).", "melt, quench and vibrations of the glass with PET-MAD, 6 runs (103 atoms): 2,084 to 2,220 s each on 4 vCPUs (AMD EPYC).", "r²SCAN relaxation of the glass in our DFT code, 6 runs (103 atoms): 127 to 911 s each on 16 vCPUs (AMD EPYC, Intel Xeon).", "levels of the glass in our DFT code, once with HSE06 and twice with dielectric-dependent PBE0, 6 runs (103 atoms): 203 to 425 s each on 16 vCPUs (AMD EPYC, Intel Xeon).", "melt and quench of the insulator on the channel with PET-MAD, 10 runs (216 atoms): 634 to 1,511 s each on 16 vCPUs (AMD EPYC, Intel Xeon).", "r²SCAN relaxation of the stack in our DFT code, 10 runs (216 atoms): 93 to 169 s each on 16 vCPUs (AMD EPYC, Intel Xeon)."]}